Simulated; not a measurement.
{"series": "Reductive elimination of H–OH from MH(OH), in the gas", "what_changes": "the central atom, M", "about": "These values are gathered from the members' own records, and the series may have further members that aren't given here. A pair of members is compared in the methods that have both. The methods disagree on it if two put it in opposite orders, each by more than any stated margin, and it's otherwise too close to tell if one is within that margin. Signs are counted likewise. A percentage is null where the mean size is within the margin. Agreement between methods doesn't show that they're right.", "quantities": [{"quantity": "the reaction's enthalpy at 298 K, in kJ/mol", "methods_and_checks": ["Single points, in Gaussian bases, on PBE0-D3(BJ) structures, with shared vibrational and spin–orbit terms. CCSD(T) is in a triple-zeta basis, with MP2's correction to quadruple zeta. A member may never have been made. The check that follows covers only the members that are marked as within it. On 16 measured enthalpies of reductive elimination (of H2, CH4, SiH4 or a halogen, mostly from groups 13 and 14), ωB97M-V is off by a mean of 11 kJ/mol (3.7%), and passes the marks that were set beforehand."], "members": [{"member": "ZnH(OH)", "note": "The DFT code warned of the saddle in ωB97M-V (changed spin), so that method's value is less sure. Its own record has more doubts.", "ωB97M-V": 27.9, "PBE0-D3(BJ)": 25.6, "r²SCAN-D4": 49.5, "ωB97M(2)": 32.6, "CCSD(T)": 33.3}, {"member": "SeH(OH)", "ωB97M-V": 74.9, "PBE0-D3(BJ)": 83.6, "r²SCAN-D4": 87.9, "ωB97M(2)": 82.0, "CCSD(T)": 70.3}, {"member": "TeH(OH)", "note": "Te has a degenerate ground state, whose spin–orbit lowering (about 27 kJ/mol to first order) is treated only roughly, and may be missed in part or wholly. Every method shares that error.", "ωB97M-V": 28.5, "PBE0-D3(BJ)": 36.0, "r²SCAN-D4": 38.3, "ωB97M(2)": 36.0, "CCSD(T)": 27.3}], "agreement": {"margin": 4.0, "all methods": {"on_each_member's_sign": {"agree": 3, "disagree": 0}, "on_each_pair's_order": {"agree": 2, "disagree": 1}}, "PBE0-D3(BJ) against ωB97M-V": {"on_each_member's_sign": {"agree": 3, "disagree": 0}, "on_each_pair's_order": {"agree": 2, "disagree": 0, "too_close_to_tell": 1}, "mean_difference": 4.63, "mean_absolute_difference_as_percent_of_the_mean_size": 14.1, "mean_absolute_difference_in_changes_between_members_as_percent_of_their_mean_size": 23.4}, "r²SCAN-D4 against ωB97M-V": {"on_each_member's_sign": {"agree": 3, "disagree": 0}, "on_each_pair's_order": {"agree": 2, "disagree": 0, "too_close_to_tell": 1}, "mean_difference": 14.8, "mean_absolute_difference_as_percent_of_the_mean_size": 33.8, "mean_absolute_difference_in_changes_between_members_as_percent_of_their_mean_size": 25.1}, "ωB97M(2) against ωB97M-V": {"on_each_member's_sign": {"agree": 3, "disagree": 0}, "on_each_pair's_order": {"agree": 2, "disagree": 0, "too_close_to_tell": 1}, "mean_difference": 6.43, "mean_absolute_difference_as_percent_of_the_mean_size": 14.7, "mean_absolute_difference_in_changes_between_members_as_percent_of_their_mean_size": 6.0}, "CCSD(T) against ωB97M-V": {"on_each_member's_sign": {"agree": 3, "disagree": 0}, "on_each_pair's_order": {"agree": 2, "disagree": 0, "too_close_to_tell": 1}, "mean_difference": -0.133, "mean_absolute_difference_as_percent_of_the_mean_size": 8.5, "mean_absolute_difference_in_changes_between_members_as_percent_of_their_mean_size": 21.3}}}, {"quantity": "the saddle point's enthalpy over the separate reactants at 298 K, in kJ/mol", "methods_and_checks": ["Single points, in Gaussian bases, on PBE0-D3(BJ) structures, with shared vibrational and spin–orbit terms. CCSD(T) is in a triple-zeta basis, with MP2's correction to quadruple zeta. A member may never have been made. The check that follows covers only the members that are marked as within it. A check on 9 measured activation energies (of β-hydride elimination from alkyls of B, Al and Ga, and of the decay of SiH4, Si2H6 and GeH4) missed its marks, as only 5 gave a saddle in PBE0. With ωB97M-V added for such saddles, 9 of the same cases give one, and ωB97M-V is off by a mean of 10 kJ/mol (6.3%), and most on Si2H6, whose saddle lies under its products. Its changes between like molecules are 83% off, and too few are clear for a verdict."], "members": [{"member": "ZnH(OH)", "note": "The DFT code warned of the saddle in ωB97M-V (changed spin), so that method's value is less sure. The DFT code warned of the saddle in ωB97M(2) (changed spin), so that method's value is less sure. The DFT code warned of the saddle in r²SCAN-D4 (changed spin, unstable start), so that method's value is less sure.", "ωB97M-V": 282.3, "PBE0-D3(BJ)": 267.8, "r²SCAN-D4": 262.3, "ωB97M(2)": 284.6, "CCSD(T)": 269.4}, {"member": "SeH(OH)", "note": "The saddle is a singlet, and leads to products of that spin or to their complex. Reaching the triplet product needs a change of spin, and a saddle in that spin may lie lower.", "ωB97M-V": 177.5, "PBE0-D3(BJ)": 173.4, "r²SCAN-D4": 167.2, "ωB97M(2)": 176.4, "CCSD(T)": 172.4}, {"member": "TeH(OH)", "note": "The saddle is a singlet, and leads to products of that spin or to their complex. Reaching the triplet product needs a change of spin, and a saddle in that spin may lie lower. Te has a degenerate ground state, whose spin–orbit lowering (about 27 kJ/mol to first order) is treated only roughly, and may be missed in part or wholly. Every method shares that error.", "ωB97M-V": 172.5, "PBE0-D3(BJ)": 165.1, "r²SCAN-D4": 158.7, "ωB97M(2)": 169.5, "CCSD(T)": 165.4}], "agreement": {"margin": 4.0, "all methods": {"on_each_member's_sign": {"agree": 3, "disagree": 0}, "on_each_pair's_order": {"agree": 3, "disagree": 0}}, "PBE0-D3(BJ) against ωB97M-V": {"on_each_member's_sign": {"agree": 3, "disagree": 0}, "on_each_pair's_order": {"agree": 3, "disagree": 0}, "mean_difference": -8.67, "mean_absolute_difference_as_percent_of_the_mean_size": 4.1, "mean_absolute_difference_in_changes_between_members_as_percent_of_their_mean_size": 9.5}, "r²SCAN-D4 against ωB97M-V": {"on_each_member's_sign": {"agree": 3, "disagree": 0}, "on_each_pair's_order": {"agree": 3, "disagree": 0}, "mean_difference": -14.7, "mean_absolute_difference_as_percent_of_the_mean_size": 7.0, "mean_absolute_difference_in_changes_between_members_as_percent_of_their_mean_size": 8.8}, "ωB97M(2) against ωB97M-V": {"on_each_member's_sign": {"agree": 3, "disagree": 0}, "on_each_pair's_order": {"agree": 3, "disagree": 0}, "mean_difference": -0.6, "mean_absolute_difference_as_percent_of_the_mean_size": 1.0, "mean_absolute_difference_in_changes_between_members_as_percent_of_their_mean_size": 4.8}, "CCSD(T) against ωB97M-V": {"on_each_member's_sign": {"agree": 3, "disagree": 0}, "on_each_pair's_order": {"agree": 3, "disagree": 0}, "mean_difference": -8.37, "mean_absolute_difference_as_percent_of_the_mean_size": 4.0, "mean_absolute_difference_in_changes_between_members_as_percent_of_their_mean_size": 7.1}}}]}